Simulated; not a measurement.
{"formula": "InGeSe", "space_group": "R-3m", "property": "dielectric response", "method": {"name": "r²SCAN perturbation theory for the field, and r²SCAN+rVV10 finite displacements for the vibrations, at 0 K", "program": "dft", "known_error": "In our tests against measurements, in r²SCAN, electronic permittivities of main-group and closed-shell compounds were typically 4% too high (65 crystals), and static ones under 20 were 4% off (85, mostly measured at room temperature)."}, "notes": ["In our tests on crystals that have gaps under 1.5 eV and no Pb or Bi, the electronic permittivity was up to 40% off.", "The indices and the reflectance, at normal incidence, hold well below the gap and above the vibrations, and the polarisability is by Clausius and Mossotti's relation. A single permittivity is a mean over directions, and the single index and the reflectance follow from the mean electronic permittivity. The principal indices are listed lowest first, and the birefringence is their spread.", "Tensors have x along a and y in the plane of a and b, and a Born tensor is that of the atom at its site's listed position, with a row for each direction of the field.", "The listed frequencies are harmonic, at Γ and transverse, with each degenerate set given once. Stability away from Γ wasn't calculated."], "caution": "Some of these results are doubtful; see the notes after them.", "structure": {"cell": {"a": 4.016, "c": 35.148}, "sites": [["In", "6c", 0, 0, 0.2529], ["Ge", "6c", 0, 0, 0.1784], ["Se", "6c", 0, 0, 0.378]], "relaxed_in": "r²SCAN+rVV10", "starting_structure": "a calculated one from the Alexandria database"}, "values": {"static_permittivity": 11.6, "electronic_permittivity": 9.57, "ionic_permittivity": 1.99, "refractive_index": 3.09, "principal_refractive_indices": [2.979, 3.15, 3.15], "birefringence": 0.171, "reflectance_below_the_gap": 0.262, "electronic_polarisability_Å3_per_formula_unit": 14.5, "static_permittivity_tensor": [[12.6, 0, 0], [0, 12.6, 0], [0, 0, 9.53]], "electronic_permittivity_tensor": [[9.92, 0, 0], [0, 9.92, 0], [0, 0, 8.88]], "born_charges_e": [{"site": "In", "mean": 2.2, "tensor": [[2.52, 0, 0], [0, 2.52, 0], [0, 0, 1.56]]}, {"site": "Ge", "mean": -0.1, "tensor": [[-0.03, 0, 0], [0, -0.03, 0], [0, 0, -0.23]]}, {"site": "Se", "mean": -2.11, "tensor": [[-2.49, 0, 0], [0, -2.49, 0], [0, 0, -1.33]]}], "infrared_active_frequencies_cm-1": [50, 154, 175, 225], "permittivity_that_each_adds": [0.03, 0.08, 1.75, 0.14], "other_optical_frequencies_cm-1": [37, 84, 176, 204, 268, 279], "highest_polar_longitudinal_frequency_cm-1": 231}, "ground_state": {"method": "r²SCAN+rVV10", "program": "dft", "energy_above_hull_meV_per_atom": 6, "magnetic_order": "none"}, "notes_on_the_results": {"notes": ["The least direct gap is only 0.40 eV in r²SCAN, whose gaps are usually too narrow, so the electronic permittivity and the figures that follow from it may be too large. In our tests r²SCAN's ε∞ was 7% above measurement in GaAs, but 29% in Cu₂O, whose band edge has d states.", "Of the 1.99 that the ions add to the mean permittivity, 1.75 comes from the vibration at 175 cm⁻¹ (kinetic energy 60% Se and 39% In). The polar vibrations' mean frequency, weighted by what each adds and taken over inverse squares, is 177 cm⁻¹. That leaves out those under 154 cm⁻¹, which together add only 0.03.", "The lowest optical vibration's kinetic energy is 61% In and 38% Se, and the highest one's 100% Ge.", "The structure's symmetry forbids piezoelectricity.", "The remaining notes are on the crystal's structure and ground state.", "In r²SCAN+rVV10, a gap as narrow as this crystal's is often half the real one, or less."]}, "run_times": {"this_property": ["r²SCAN+rVV10 finite-difference Γ-point phonons with their ground state (6 atoms, 338 k-points): 2.1 min on 16 vCPUs (AMD EPYC).", "r²SCAN DFPT permittivity and Born charges with their ground state (6 atoms, 338 k-points, 8,664-point non-uniform k-mesh for the field's response in a reduced basis): 24 min on 32 vCPUs (AMD EPYC).", "Together these used 13 vCPU-hours."]}}